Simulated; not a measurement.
{"formula": "ZrVB4", "space_group": "P6/mmm", "property": "optical response and colour of a metal", "method": {"name": "r²SCAN", "program": "dft", "known_error": "In our tests on 21 metals, its reflectance near 633 nm missed the measured one by 4 percentage points in the median, but by 19 to 28 in copper, TiN and AuAl₂, and in an earlier test by 38 in VN."}, "notes": ["The spectrum is that of independent particles, without local fields or spin–orbit coupling. The free electrons' damping isn't calculated, but taken as 0.1 eV. The transitions between bands are smeared by 0.1 eV, and their lifetimes, which would smooth peaks and dips, are left out.", "A reflectance is a flat surface's at normal incidence, and the colour is that of its mirror reflection in daylight. They and ε are means over polarisations. The film is free-standing and has that mean ε, and the sunlight is AM1.5G. The sphere is far smaller than the wavelength, and a value for a range is a mean over photon energy.", "The lowest plasmon is taken as the first energy at which ε₁ rises through zero with an ε₂ under 2, or under 5 if that zero is sharp. The strongest peak of energy loss can lie far higher. Over 8 eV ε₁ often grazes zero, so the plasmon can be many eV wide, and another zero could have counted. Its energy hasn't been tested against measurement."], "structure": {"cell": {"a": 3.076, "c": 6.583}, "sites": [["Zr", "1a", 0, 0, 0], ["V", "1b", 0, 0, 0.5], ["B", "4h", "1/3", "2/3", 0.2731]], "relaxed_in": "r²SCAN", "starting_structure": "a calculated one from the Open Quantum Materials Database"}, "values": {"unscreened_plasma_energy_of_free_electrons_eV": 5.81, "least_unscreened_plasma_energy_over_polarisations_eV": 5.06, "polarisation_of_plasmon_and_onset": "across c", "lowest_plasmon_eV": 22.45, "interband_onset_eV": null, "reflectance_percent": {"450 nm": 46, "550 nm": 48, "633 nm": 53, "650 nm": 55}, "permittivity_at_633_nm": {"ε1": -3.2, "ε2": 15}, "interband_ε2": {"0.5 eV": 16, "0.75 eV": 23, "1 eV": 34, "1.25 eV": 41, "1.5 eV": 27, "2 eV": 14, "3 eV": 13, "5 eV": 9.2}, "plasmonic_quality_−ε1/ε2_at_633_nm": 0.21, "colour_CIELAB": {"L*": 75, "a*": 1, "b*": 3, "C*": 4}, "sunlight_absorbed_by_an_opaque_piece_percent": 40, "daylight_through_a_10_nm_film_percent": 29, "width_of_hyperbolic_range_eV": 0.0, "absorption_of_a_small_sphere_in_water_um2_per_um3": {"400 to 700 nm": 17, "700 to 1350 nm": 4.9}, "mean_interband_ε2_from_800_to_2500_nm": 30}, "ground_state": {"method": "r²SCAN", "program": "dft", "energy_above_hull_meV_per_atom": 46, "magnetic_order": "none"}, "notes_on_the_results": {"notes": ["The free electrons' plasma energy is 5.81 eV (6.2 across c and 5.1 along c). The plasmon is given for light polarised across c, where the crystal conducts best. That polarisation's ε₁ first rises through zero at 2.06 eV, but with an ε₂ of 13 that is too damped to count as a plasmon. The lowest zero that is sharp, or has little loss, is the plasmon at 22.45 eV.", "Up to 8 eV, the mean ε₂ of the transitions between bands has local peaks of 41 at 1.2 eV and 8.8 at 7.0 eV. For light polarised across c, the ε₂ of the transitions between bands is already over 1 at 0.3 eV, the lowest energy that is looked at, so no onset is given. A clear window, in which it stays under 1 just above the plasmon, is looked for only where the plasmon lies under 5 eV.", "At 633 nm, by axis, ε is −1.6 + 13i across c and −6.3 + 18i along c. Depending on the polarisation, it reflects 50% across c and 60% along c, a contrast of 10 points.", "The absorption of a small sphere of it in water has no strong, clear peak between 0.5 and 5 eV, but rises to 44 μm² per μm³ by 5 eV. The sphere's plasmon needs ε₁ near −3.5 and a small ε₂.", "From 2.07 eV to 3.00 eV, ε₁ is negative for one polarisation and positive for another, and that is the widest of several such stretches. But to count as hyperbolic it has to be larger in size than ε₂ in both, and no such range is 0.05 eV wide. Within that stretch it comes nearest at 2.22 eV, where ε is 1.6 + 14i across c and −2.0 + 17i along c."]}, "run_times": {"this_property": ["r²SCAN single point with independent-particle optics (6 atoms, 1,372 k-points, 51 bands, k·p interpolation between the k-points): 34 s on 4 vCPUs (AMD EPYC)."]}}